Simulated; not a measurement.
{"formula": "Ca3MgAu4", "space_group": "P4/mmm", "property": "Mössbauer parameters", "of": {"nucleus": "197Au"}, "method": {"name": "r²SCAN", "program": "dft", "known_error": "Those of linear gold(I) were 11 to 38% too small, and those of square-planar gold(III) up to 1.9 mm/s off, most of all where the measured one is near zero."}, "notes": ["Spin–orbit coupling is left out, which can move the gradients at and beside Au. In our tests it moved some heavy elements' by next to nothing, and Bi's in Bi₂Se₃ by over half.", "The line was fitted to shifts from −1.47 to +2.45 mm/s, so one outside that range may be further off."], "caution": "Some of these results are doubtful; see the notes after them.", "values": {"sites": {"Au1": {"isomer_shift_mm_per_s": null, "quadrupole_splitting_mm_per_s": 0.31, "Vzz_1e21_V_per_m2": 2.92, "asymmetry": 0, "Vzz_axis": "along c"}, "Au2": {"isomer_shift_mm_per_s": null, "quadrupole_splitting_mm_per_s": -0.84, "Vzz_1e21_V_per_m2": -7.94, "asymmetry": 0, "Vzz_axis": "along c (towards a neighbouring Au)"}}}, "structure": {"cell": {"a": 3.54, "c": 14.042}, "sites": [["Ca", "1a", 0, 0, 0], ["Ca", "2g", 0, 0, 0.2618], ["Mg", "1b", 0, 0, 0.5], ["Au", "2h", 0.5, 0.5, 0.131], ["Au", "2h", 0.5, 0.5, 0.3961]], "relaxed_in": "r²SCAN", "starting_structure": "a calculated one from the Alexandria database"}, "ground_state": {"method": "r²SCAN", "program": "dft", "energy_above_hull_meV_per_atom": 37, "magnetic_order": "none"}, "notes_on_the_results": {"notes": ["The parameters are for atoms at rest. Velocities are for the γ ray of 77.3 keV. The splitting has the sign of eQVzz, for the ground level's tabulated quadrupole moment Q of +547 mb (Stone, IAEA, INDC(NDS)-0833, 2021). A site's number counts its element's sites in the structure's order.", "At Au1 the isomer shift comes out as +6.67 mm/s.", "At Au2 the isomer shift comes out as +5.47 mm/s.", "At Au2, a coarser mesh of k-points changes the quadrupole splitting by 0.05 mm/s.", "By Löwdin's projections in the DFT code, Au1's d orbitals hold 9.71 electrons, and dxy + dx²−y² − (dxz + dyz)/2 − dz² is 0.00, with z along the axis of Vzz; Au2's d orbitals hold 9.77 electrons, and dxy + dx²−y² − (dxz + dyz)/2 − dz² is +0.01, with z along the axis of Vzz. These counts move charge from anions to cations, so they compare only between sites with like neighbours, and to about 0.03 electron. A positive imbalance makes Vzz more positive, but uneven p orbitals, which aren't counted, often outweigh it.", "The isomer shift is against a source in Pt, from the density at the nucleus by a straight line that is fitted to the measured shifts of 12 sites. It misses those by nearly a fifth of their range, so the shift isn't given as a value."]}, "run_times": {"this_property": ["r²SCAN single point with electric field gradients (8 atoms, 2,312 k-points): 86 s on 4 vCPUs (Intel Xeon).", "r²SCAN single point with electric field gradients on a coarser k-mesh as a check (8 atoms, 1,014 k-points): 34 s on 4 vCPUs (Intel Xeon).", "r²SCAN single point (8 atoms, 484 k-points): 18 s on 4 vCPUs (AMD EPYC).", "Together these used 9.2 vCPU-minutes."]}}